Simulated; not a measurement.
{"formula": "HfRhPt6", "space_group": "P4/mmm", "property": "magnetocrystalline anisotropy and orbital moments", "method": {"name": "r²SCAN with spin–orbit coupling, in the projected form, by second variation, summed by tetrahedra", "program": "dft", "known_error": "On 20 ferromagnetic metals in our tests, given their measured structures and orders, it had the measured easy direction for 16 and the anisotropy constant within a factor of two for 10, but another order can reverse its sign. r²SCAN has no unique form for spins that can tilt. On 60 random magnets with small cells, in the DFT code but with smearing, older PAW data and coarser k-meshes, the spin–orbit part in its multicollinear form, which we trust less, differed from the projected form's by a median of 21%, and had the other sign for 6. In the projected form, second variation came within 10% of self-consistent runs for 56 of the 58 of those that had both."}, "notes": ["With so heavy an element, second variation can be a third off a self-consistent result.", "The anisotropy is for 0 K, and includes the dipolar energy. We haven't tested the orbital moments against measurements.", "An element's sites are numbered as they come in the structure.", "The remaining notes are on the crystal's structure and ground state.", "The magnetic orders were compared without spin–orbit coupling, which is strong on Rh, and can change which is lowest.", "r²SCAN can give a metal moments that are too large, or that the real one lacks, and can choose the wrong order."], "structure": {"cell": {"a": 5.597, "c": 3.979}, "sites": [["Hf", "1a", 0, 0, 0], ["Rh", "1c", 0.5, 0.5, 0], ["Pt", "2f", 0, 0.5, 0], ["Pt", "4k", 0.2519, 0.2519, 0.5]], "relaxed_in": "r²SCAN", "starting_structure": "a calculated one from the Alexandria database"}, "values": {"anisotropy_constant_MJ_per_m3": 1.24, "anisotropy_energy_meV_per_magnetic_atom": 0.96, "easy_axis": "c", "direction_is_clear_of_the_k_point_error": true, "spin_magnetisation_T": 0.19, "orbital_moments_μB": {"spins along c": {"Hf": -0.005, "Rh": 0.056, "Pt1": 0.03, "Pt2": 0.044}, "spins along a": {"Hf": -0.005, "Rh": 0.106, "Pt1": 0.043, "Pt2": 0.044}}}, "ground_state": {"method": "r²SCAN", "program": "dft", "energy_above_hull_meV_per_atom": 59, "magnetic_order": "ferromagnetic"}, "notes_on_the_results": {"notes": ["Spin–orbit coupling is added to the collinear state by second variation. In r²SCAN the spin moments within atomic spheres are Rh 0.98, Pt1 0.18, Pt2 0.19 μB.", "The easy axis is c. Spins at right angles to it, along a, cost 0.96 meV per magnetic atom more, so K = 1.24 MJ/m³, to within about 0.25 from the k-points and how they are summed.", "In meV per magnetic atom, the energy along a less that along c is made of +0.57 from spin–orbit coupling in second variation with smearing, +0.39 from removing the smearing and +0.00 from the dipolar fields between the atoms (without a sample's shape). Half the change in each element's spin–orbit energy is Hf −0.08, Rh −0.75, Pt +1.55. That splits what two elements cause together equally between them, and would add up to the first part if second order were exact. The shares leave out what removing the smearing adds, so they are at best a rough guide to which element causes the anisotropy.", "Orbital moments are means over a site's atoms, projected on orthogonalised (Löwdin) atomic orbitals, in second variation, and positive where parallel to the atom's spin.", "The anisotropy field 2|K|/M would be 16.6 T and the hardness 6.64, but no field, magnetic hardness or energy product is given as a value where μ₀M is under 0.2 T.", "The dipolar part is summed over the spin density of the run without spin–orbit coupling. It leaves out each atom's field on itself, taking an atom to be all the points that lie nearest to it.", "In its projected form, r²SCAN sees the spin density only along the direction that is being tested, so a tilt of the spins away from that direction has no exchange field.", "The finest k-mesh has 11,664 points. The directions' energies are summed on it by tetrahedra, which have no smearing but converge more slowly with the k-mesh. The density, the spin and orbital moments and the elements' shares have a Gaussian smearing of 0.1 eV. The PAW data and the cutoff, of 627 eV, are the defaults of the DFT code."]}, "run_times": {"this_property": ["r²SCAN single point (8 atoms, 432 k-points, spin-polarised): 30 s on 4 vCPUs (Intel Xeon).", "NumPy and SciPy, dipolar sum over the spin density: 4 s on 4 vCPUs (Intel Xeon).", "r²SCAN single point with force-theorem magnetic anisotropy, continued from the converged state, 2 runs (8 atoms, 432 k-points, spin-polarised): 4.3 min (3,456-point k-mesh for the non-self-consistent bands) and 10 min (11,664-point k-mesh for the non-self-consistent bands) on 4 vCPUs (Intel Xeon).", "Together these used 60 vCPU-minutes."]}}